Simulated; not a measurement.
{"formula": "MnCrTeO6", "space_group": "C2/c", "property": "effective masses", "method": {"name": "r²SCAN+U without spin–orbit coupling or phonons, as the bare bands' conductivity masses, averaged over each edge's carriers at 300 K", "program": "The DFT code and BoltzTraP2 26.3.1"}, "notes": ["A carrier's mass is the harmonic mean over directions.", "The distance to the next band is the least at one k-point, among the states within 0.1 eV of the edge.", "A density-of-states mass is that of one band with both spins which would hold as many carriers.", "The moments are held in their order, which a real crystal may have lost at 300 K. Another order, even of nearly the same energy, can halve or double a heavy mass.", "These masses can depend strongly on the U, and with the same U two codes differed by a quarter in one of our tests. Real carriers in such a crystal may hop as small polarons, which are left out.", "Coordinates of k are in the reciprocal axes of the conventional cell.", "The remaining notes are on the crystal's structure and ground state.", "In our tests on oxides, the gap in r²SCAN with a U missed measured ones by 0.5 eV on average, and was about as often too wide as too narrow.", "r²SCAN+U can choose the wrong magnetic order, or give one to a crystal that really has none.", "With a U, an order of the d orbitals can distort a crystal far more than it really does."], "caution": "Some of these results are doubtful; see the notes after them.", "values": {"electron_mass_mₑ": 1.9, "electron_masses_by_direction_mₑ": {"at 15° from the normal to the ab plane": 1.2, "at 15° from a": 1.4, "along b": 12}, "electron_density_of_states_mass_mₑ": 2.0, "effective_density_of_conduction_states_at_300_K_per_cm3": 7.3e+19, "conduction_bottom_at": "near k = (0, 0.41, 0)", "distance_to_the_next_conduction_band_of_its_spin_eV": 0.39, "distance_to_the_conduction_bottom_of_the_other_spin_eV": 2.09, "hole_mass_mₑ": 4.3, "hole_masses_by_direction_mₑ": {"at 13° from [101]": 3.8, "along b": 4.0, "at 19° from [10−1]": 5.4}, "hole_density_of_states_mass_mₑ": 5.4, "effective_density_of_valence_states_at_300_K_per_cm3": 3.2e+20, "valence_top_at": "near k = (0.49, 0.42, 0.35)", "distance_to_the_next_valence_band_of_its_spin_eV": 0.01, "distance_to_the_valence_top_of_the_other_spin_eV": 0.97}, "structure": {"cell": {"a": 4.97, "b": 8.792, "c": 8.843, "beta": 92.13}, "sites": [["Mn", "4a", 0, 0, 0], ["Cr", "4e", 0, 0.3464, 0.25], ["Te", "4e", 0, 0.679, 0.25], ["O", "8f", 0.1616, 0.4867, 0.8696], ["O", "8f", 0.1741, 0.1627, 0.8718], ["O", "8f", 0.1867, 0.1862, 0.3654]], "relaxed_in": "r²SCAN+U (U = 1.7 eV on Mn and 1 eV on Cr)", "starting_structure": "a calculated one from the Alexandria database"}, "ground_state": {"method": "r²SCAN+U", "program": "dft", "energy_above_hull_meV_per_atom": 78, "magnetic_order": "ferromagnetic", "kind_of_order_is_decided_in_this_method": false}, "notes_on_the_results": {"notes": ["HSE06 puts the conduction bottom near k = (0, 0.67, 0), so the electrons' masses may differ from these.", "HSE06 puts the valence top at zone-boundary point k = (0.5, 0.5, −0.5), so the holes' masses may differ from these.", "The gap of these bands, 0.21 eV, is well under HSE06's, 1.41, but HSE06 can overstate the gaps of such compounds, so either may be the nearer.", "The real crystal may be a metal, without these band edges.", "The remaining notes are on the crystal's structure and ground state.", "The crystal's relaxation began in space group P-31c with 18 atoms in the primitive cell, and didn't keep that symmetry.", "The magnetic order is undecided, since the lowest states are too close to rank with confidence.", "The gap depends on the order: in r²SCAN+U and on the same k-points, another state, with opposed spins and no net moment, has a gap that is 0.14 eV wider."], "on_the_method": {"known_error": "We have no test on magnets or on bands as narrow as its holes', whose masses depend strongly on the functional and the U, and whose real carriers often hop as small polarons."}}, "run_times": {"this_property": ["r²SCAN+U single point with band energies, 6 runs (18 atoms, 245 k-points, spin-polarised): from 19 s (bands at 2 k-points) to 54 s (bands at 320 k-points) on 16 vCPUs (AMD EPYC), summing to 4.0 min.", "BoltzTraP2, band interpolation and Boltzmann transport (18 atoms, 7 bands, 601 irreducible k-points): 11 s on 4 vCPUs (AMD EPYC).", "Together these used 65 vCPU-minutes."]}}